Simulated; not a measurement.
{"material": "amorphous Al₀.₈Si₀.₂O₀.₆₄N₀.₆₄ on InGaAs₂", "family": "amorphous insulators on silicon, germanium and other cubic channels", "design": {"channel": "InGaAs2", "host": "Al", "guest": "Si", "share": 0.2, "nitrogen": 0.5}, "what": "one periodic stack of amorphous Al₀.₈Si₀.₂O₀.₆₄N₀.₆₄ and InGaAs₂(001), with two interfaces", "formula": "Al64Ga24In24As40N56O56Si16", "method": "A stack is periodic, with two abrupt interfaces on InGaAs₂(001), and has no native oxide, interlayer, hydrogen or fixed charge. Both of the channel's faces end in Ga and In. The insulator has just enough extra anions to take the electrons of the faces' cut bonds. The channel is an unstrained, ordered cell of eight atoms, and not a random alloy. The insulator was melted and quenched between the faces by the learned potential PET-MAD, with every mass set to 25 u, under restraints that keep the channel whole, its back bonds free of anions, the anions apart and the film unpolarised. Then r²SCAN relaxed it for up to about eight steps at one k-point, with the channel's inner planes held, and lined up the two sides by the potentials at their atoms. The insulator's edges are medians over 6 cells of the glass alone, which PET-MAD quenched and r²SCAN relaxed. They are from PBE0 with 1/ε∞ of exact exchange, in one snapshot of PET-MAD's zero-point and 300 K vibrations. The channel's edges are HSE06's at r²SCAN's lattice, with the valence edge raised as spin–orbit coupling raises r²SCAN's. The code is our DFT code, but for the channel's lattice and spin–orbit shift and the glass's ε∞, which are VASP's.", "check_against_measurements": {"summary": "This method failed its check, against internal photoemission from one group on 12 channels and photoemission from seven groups on silicon. Between channels, a change in the insulator's conduction edge over the channel's valence edge was 0.68 eV off (root mean square), where 0.5 was allowed and predicting no change gives 0.70. A change of insulator was 0.69 eV off for electrons, against 0.64, and 0.87 for holes, against 0.92. Without silica, both were about twice as far off as predicting no change. Against internal photoemission, the conduction edges of insulators other than silica lay 0.5 eV too low on silicon, on average, and 0.5 eV too high on germanium. Barriers for holes were 0.7 eV too high on average, and Al₂O₃'s and HfO₂'s on silicon 0.9 to 2.3 eV too high. Nine of the alloy channels weren't compared, SiGe among them. The channel's gap, which the barrier for electrons subtracts, is unchecked, as are the density, the permittivity and the bonds.", "properties": {}}, "caveats": ["The potential feels no long-range field, and it sets where the ions near the interface end up, and so the interface's dipole. Melting eight pairs again in r²SCAN moved their mean barriers by up to 0.7 eV, and the standard errors leave that out.", "A stack has a gap if r²SCAN gives it over 0.3 eV at its one k-point. The others are averaged in, and the mean is unsound if they are the majority.", "By our own rule, a cell is partly crystallised if its cations' strongest Bragg peak is over half a perfect crystal's. Glassy ones have 0.15 to 0.4 of it, and some lie between.", "The hybrid's gaps of these glasses can miss those of real films by about 2 eV either way. Silica's is 9.9 eV against a measured 8.9 (Afanas'ev and Stesmans, 2000)."], "against_photoemission": "This very pair wasn't compared. In the check's Al₂O₃ on InGaAs₂, the insulator's conduction edge over the channel's valence edge is 0.27 eV below one group's measured value, and the barrier for holes is 1.33 eV above what follows from that group's gap of the insulator. Nitrogen moves the valence edge, and this design may miss by another amount.", "this_stack": {"electron_barrier_ev": 3.527, "hole_barrier_ev": 1.066, "r2scan_gap_at_one_k_point_ev": 0.331}, "mean_of_all_stacks": {"electron_barrier_ev": 2.698, "hole_barrier_ev": 1.896, "percent_with_a_gap": 70.0}, "partly_crystallised": false, "strongest_bragg_peak_of_the_cations": 0.133, "mean_atom_of_the_channel_faces": {"bonds_to_insulator_anions": 1.812, "bonds_to_insulator_cations": 0.25, "bonds_along_the_face": 0.0, "share_with_under_four_bonds": 0.312}, "largest_force_left_ev_angstrom": 0.107, "quench_ps": 13.8, "structure_from_learned_potential": {"lattice_angstrom": [[11.782, 0.0, 0.0], [0.0, 11.782, 0.0], [0.0, 0.0, 33.263]], "sites_fractional": [["Ga", 0.0272, 0.0151, 0.4417], ["In", 0.2308, 0.2438, 0.4472], ["Ga", 0.0136, 0.5166, 0.4269], ["In", 0.2391, 0.7492, 0.428], ["Ga", 0.5341, 0.0131, 0.4332], ["In", 0.7676, 0.2395, 0.4584], ["Ga", 0.5429, 0.5319, 0.4448], ["In", 0.8376, 0.8004, 0.4477], ["As", 0.1228, 0.3697, 0.3951], ["As", 0.3901, 0.1393, 0.4012], ["As", 0.1139, 0.8872, 0.3895], ["As", 0.4052, 0.6343, 0.3978], ["As", 0.6276, 0.3687, 0.4073], ["As", 0.8927, 0.1344, 0.4028], ["As", 0.6406, 0.8678, 0.3979], ["As", 0.8778, 0.6386, 0.3958], ["Ga", 0.9988, 0.2495, 0.3531], ["In", 0.2625, 0.0118, 0.3528], ["Ga", 0.0012, 0.7529, 0.3505], ["In", 0.2623, 0.5082, 0.3542], ["Ga", 0.5069, 0.2594, 0.356], ["In", 0.7574, 0.0077, 0.3548], ["Ga", 0.5121, 0.7606, 0.3529], ["In", 0.7422, 0.4939, 0.3555], ["As", 0.1151, 0.125, 0.3099], ["As", 0.385, 0.375, 0.3099], ["As", 0.1151, 0.625, 0.3099], ["As", 0.385, 0.875, 0.3099], ["As", 0.6151, 0.125, 0.3099], ["As", 0.885, 0.375, 0.3099], ["As", 0.6151, 0.625, 0.3099], ["As", 0.885, 0.875, 0.3099], ["Ga", 0.0, 0.0, 0.2656], ["In", 0.25, 0.25, 0.2656], ["Ga", 0.0, 0.5, 0.2656], ["In", 0.25, 0.75, 0.2656], ["Ga", 0.5, 0.0, 0.2656], ["In", 0.75, 0.25, 0.2656], ["Ga", 0.5, 0.5, 0.2656], ["In", 0.75, 0.75, 0.2656], ["As", 0.1151, 0.375, 0.2214], ["As", 0.385, 0.125, 0.2214], ["As", 0.1151, 0.875, 0.2214], ["As", 0.385, 0.625, 0.2214], ["As", 0.6151, 0.375, 0.2214], ["As", 0.885, 0.125, 0.2214], ["As", 0.6151, 0.875, 0.2214], ["As", 0.885, 0.625, 0.2214], ["Ga", 0.0, 0.25, 0.1771], ["In", 0.25, 0.0, 0.1771], ["Ga", 0.0, 0.75, 0.1771], ["In", 0.25, 0.5, 0.1771], ["Ga", 0.5, 0.25, 0.1771], ["In", 0.75, 0.0, 0.1771], ["Ga", 0.5, 0.75, 0.1771], ["In", 0.75, 0.5, 0.1771], ["As", 0.1151, 0.125, 0.1328], ["As", 0.385, 0.375, 0.1328], ["As", 0.1151, 0.625, 0.1328], ["As", 0.385, 0.875, 0.1328], ["As", 0.6151, 0.125, 0.1328], ["As", 0.885, 0.375, 0.1328], ["As", 0.6151, 0.625, 0.1328], ["As", 0.885, 0.875, 0.1328], ["Ga", 0.0097, 0.985, 0.0859], ["In", 0.249, 0.2509, 0.0868], ["Ga", 0.9856, 0.5104, 0.089], ["In", 0.2418, 0.7564, 0.0869], ["Ga", 0.4964, 0.005, 0.0894], ["In", 0.7547, 0.2501, 0.0879], ["Ga", 0.492, 0.5088, 0.0932], ["In", 0.7473, 0.7558, 0.0876], ["As", 0.096, 0.378, 0.0484], ["As", 0.3854, 0.121, 0.0399], ["As", 0.1201, 0.8613, 0.0306], ["As", 0.3778, 0.6182, 0.0469], ["As", 0.6154, 0.4019, 0.051], ["As", 0.8891, 0.1101, 0.0453], ["As", 0.6216, 0.8957, 0.0432], ["As", 0.8505, 0.6171, 0.0392], ["Ga", 0.9919, 0.241, 0.0022], ["In", 0.2998, 0.9637, 0.9844], ["Ga", 0.9936, 0.6974, 0.9954], ["In", 0.2239, 0.4952, 0.0033], ["Ga", 0.5428, 0.245, 0.0147], ["In", 0.7289, 0.0573, 0.9939], ["Ga", 0.4812, 0.7711, 0.0141], ["In", 0.6638, 0.5271, 0.9867], ["Al", 0.7929, 0.3042, 0.8053], ["O", 0.2468, 0.305, 0.8477], ["N", 0.5215, 0.5697, 0.9514], ["O", 0.4669, 0.539, 0.6627], ["O", 0.8124, 0.8137, 0.6819], ["Al", 0.8755, 0.674, 0.6712], ["Al", 0.3886, 0.8287, 0.5018], ["O", 0.0275, 0.3656, 0.5472], ["N", 0.7359, 0.7948, 0.8329], ["O", 0.2785, 0.1647, 0.7313], ["Al", 0.3485, 0.5902, 0.6409], ["O", 0.5164, 0.3245, 0.6423], ["O", 0.4266, 0.9451, 0.4689], ["N", 0.1408, 0.6783, 0.8882], ["N", 0.2734, 0.0038, 0.6054], ["Al", 0.4591, 0.7814, 0.8577], ["O", 0.6562, 0.6112, 0.4688], ["N", 0.6431, 0.3196, 0.8203], ["Al", 0.6284, 0.0593, 0.5901], ["N", 0.2365, 0.4272, 0.5915], ["O", 0.4435, 0.0429, 0.9462], ["Al", 0.1033, 0.0446, 0.9082], ["O", 0.0557, 0.0483, 0.7183], ["Al", 0.0164, 0.991, 0.6695], ["Al", 0.6131, 0.9487, 0.7575], ["N", 0.3281, 0.0781, 0.8602], ["Si", 0.635, 0.7201, 0.798], ["O", 0.6723, 0.1565, 0.6387], ["Al", 0.7539, 0.9445, 0.6671], ["Si", 0.7628, 0.295, 0.9502], ["O", 0.3457, 0.6324, 0.7367], ["O", 0.9912, 0.4985, 0.4877], ["O", 0.1466, 0.9407, 0.868], ["Al", 0.6, 0.1411, 0.6904], ["Al", 0.0742, 0.8176, 0.8886], ["O", 0.9318, 0.6422, 0.7956], ["O", 0.2641, 0.5914, 0.8158], ["Si", 0.1956, 0.3828, 0.638], ["N", 0.8343, 0.4074, 0.7629], ["Si", 0.9167, 0.4326, 0.526], ["Al", 0.6217, 0.3049, 0.6064], ["O", 0.8682, 0.1993, 0.7674], ["N", 0.0645, 0.8629, 0.6404], ["N", 0.1484, 0.1999, 0.5686], ["Al", 0.3594, 0.1127, 0.9121], ["Al", 0.0347, 0.2815, 0.9285], ["Si", 0.0938, 0.6014, 0.498], ["Al", 0.8202, 0.5586, 0.7714], ["O", 0.8815, 0.2078, 0.5939], ["Al", 0.2087, 0.8787, 0.7568], ["N", 0.4771, 0.0624, 0.5896], ["Al", 0.0981, 0.3256, 0.8559], ["N", 0.5588, 0.8669, 0.8861], ["Al", 0.7861, 0.7996, 0.7345], ["Al", 0.755, 0.1126, 0.7484], ["O", 0.8536, 0.9123, 0.761], ["Si", 0.6788, 0.7887, 0.8815], ["Al", 0.6326, 0.7137, 0.5052], ["O", 0.4022, 0.8654, 0.5533], ["Si", 0.5212, 0.4227, 0.6805], ["Si", 0.3514, 0.2182, 0.8462], ["Al", 0.8002, 0.2068, 0.5465], ["O", 0.43, 0.4933, 0.4817], ["N", 0.6909, 0.5855, 0.7988], ["Al", 0.7555, 0.4366, 0.6549], ["N", 0.0018, 0.5995, 0.9527], ["O", 0.5602, 0.4572, 0.8738], ["N", 0.4204, 0.2174, 0.7993], ["Al", 0.7329, 0.3445, 0.7239], ["N", 0.6447, 0.701, 0.563], ["Al", 0.1392, 0.1858, 0.7122], ["Al", 0.2244, 0.5801, 0.5757], ["N", 0.2473, 0.5722, 0.9499], ["N", 0.0385, 0.7081, 0.523], ["N", 0.0767, 0.9594, 0.5472], ["O", 0.6436, 0.6556, 0.8882], ["N", 0.0531, 0.3082, 0.7187], ["Si", 0.536, 0.5756, 0.8999], ["O", 0.6989, 0.9356, 0.6183], ["O", 0.4676, 0.4757, 0.7921], ["Al", 0.9673, 0.3638, 0.6795], ["O", 0.1157, 0.5696, 0.7484], ["Al", 0.1218, 0.9513, 0.6014], ["Al", 0.2715, 0.6695, 0.8609], ["Al", 0.72, 0.8404, 0.5768], ["N", 0.8983, 0.2566, 0.9554], ["Si", 0.3265, 0.8103, 0.6777], ["N", 0.8211, 0.0196, 0.8727], ["O", 0.6604, 0.2022, 0.5672], ["O", 0.8548, 0.6584, 0.7286], ["O", 0.6423, 0.0828, 0.4663], ["Al", 0.419, 0.0084, 0.6361], ["Al", 0.4759, 0.7129, 0.5656], ["Al", 0.1626, 0.485, 0.7921], ["N", 0.0028, 0.9272, 0.9239], ["N", 0.2399, 0.8425, 0.4844], ["O", 0.3166, 0.8303, 0.8503], ["Al", 0.3668, 0.2318, 0.6896], ["O", 0.4282, 0.2505, 0.8885], ["O", 0.1215, 0.6202, 0.4494], ["O", 0.8731, 0.0409, 0.6613], ["Al", 0.0175, 0.2668, 0.5901], ["N", 0.4499, 0.1009, 0.6791], ["O", 0.8661, 0.8345, 0.5594], ["Al", 0.5846, 0.2915, 0.874], ["Al", 0.5882, 0.1737, 0.8048], ["O", 0.077, 0.0823, 0.6319], ["O", 0.1186, 0.2437, 0.9702], ["N", 0.6757, 0.2325, 0.9862], ["O", 0.8936, 0.5138, 0.6605], ["N", 0.0695, 0.8254, 0.7594], ["Al", 0.383, 0.6561, 0.9448], ["N", 0.2489, 0.7073, 0.6588], ["Si", 0.3112, 0.465, 0.4994], ["N", 0.9672, 0.9012, 0.4767], ["Al", 0.8682, 0.6891, 0.8414], ["Al", 0.017, 0.6839, 0.7499], ["Al", 0.3483, 0.0931, 0.7725], ["Al", 0.9781, 0.5148, 0.6124], ["Al", 0.9496, 0.6977, 0.5694], ["N", 0.0579, 0.4303, 0.9045], ["N", 0.2471, 0.9879, 0.7922], ["Al", 0.2468, 0.5299, 0.7221], ["O", 0.8639, 0.5833, 0.8765], ["N", 0.2616, 0.3348, 0.5004], ["O", 0.2311, 0.0589, 0.936], ["N", 0.4943, 0.715, 0.8105], ["Al", 0.2087, 0.1457, 0.6172], ["O", 0.6605, 0.009, 0.9389], ["N", 0.8265, 0.3027, 0.6752], ["N", 0.1536, 0.0888, 0.4709], ["N", 0.2892, 0.8993, 0.7132], ["Al", 0.4035, 0.3585, 0.7663], ["Al", 0.4295, 0.966, 0.7077], ["N", 0.4101, 0.6519, 0.8887], ["N", 0.364, 0.6362, 0.5884], ["Al", 0.997, 0.9611, 0.7659], ["N", 0.8244, 0.3293, 0.5118], ["N", 0.4366, 0.3504, 0.7133], ["Al", 0.9225, 0.9551, 0.5301], ["N", 0.0784, 0.639, 0.6045], ["N", 0.217, 0.5567, 0.5194], ["N", 0.6562, 0.4533, 0.6954], ["Si", 0.2624, 0.9621, 0.8412], ["Al", 0.7028, 0.9933, 0.5035], ["Al", 0.9746, 0.3251, 0.7654], ["Si", 0.3713, 0.9984, 0.5662], ["N", 0.6767, 0.0082, 0.7085], ["N", 0.4461, 0.8696, 0.6606], ["O", 0.7798, 0.8225, 0.9138], ["O", 0.2665, 0.4219, 0.7602], ["O", 0.5897, 0.137, 0.8591], ["Al", 0.0957, 0.8426, 0.5071], ["O", 0.0233, 0.6826, 0.6842], ["O", 0.8349, 0.6766, 0.6165], ["O", 0.3044, 0.0501, 0.5259], ["Al", 0.6918, 0.0894, 0.8935], ["N", 0.8288, 0.0737, 0.5199], ["Si", 0.8826, 0.9056, 0.8975], ["O", 0.2374, 0.4859, 0.6692], ["Al", 0.5275, 0.9252, 0.935], ["O", 0.6981, 0.2469, 0.9086], ["O", 0.6455, 0.954, 0.5496], ["N", 0.6861, 0.0455, 0.793], ["N", 0.6468, 0.2205, 0.7356], ["O", 0.7736, 0.4388, 0.944], ["N", 0.8892, 0.5386, 0.5614], ["Al", 0.9327, 0.128, 0.8525], ["N", 0.237, 0.2496, 0.6565], ["O", 0.9533, 0.0266, 0.8118], ["Si", 0.107, 0.726, 0.6476], ["Al", 0.7417, 0.5779, 0.5851], ["Al", 0.5999, 0.4709, 0.8178], ["O", 0.7088, 0.8403, 0.4892], ["N", 0.0551, 0.1801, 0.8844], ["N", 0.0576, 0.3825, 0.8076], ["Al", 0.3985, 0.6119, 0.7854], ["Al", 0.8001, 0.9553, 0.8165], ["N", 0.4199, 0.815, 0.9645], ["O", 0.8698, 0.2578, 0.8455], ["N", 0.647, 0.7982, 0.7551], ["Al", 0.2823, 0.9949, 0.475], ["N", 0.7007, 0.4385, 0.6038], ["N", 0.045, 0.3747, 0.6306], ["Al", 0.1866, 0.3424, 0.549], ["Si", 0.12, 0.5689, 0.9228], ["O", 0.4812, 0.7183, 0.5086], ["Al", 0.9072, 0.5093, 0.9176], ["Al", 0.8236, 0.1771, 0.6444], ["O", 0.9421, 0.8139, 0.8618], ["Al", 0.1523, 0.0897, 0.5297], ["O", 0.469, 0.0025, 0.757]]}, "structure_after_r2scan": {"lattice_angstrom": [[11.782, 0.0, 0.0], [0.0, 11.782, 0.0], [0.0, 0.0, 33.263]], "sites_fractional": [["Ga", 0.0217, 0.0017, 0.443], ["In", 0.2264, 0.2287, 0.4489], ["Ga", 0.0091, 0.5041, 0.4276], ["In", 0.2325, 0.7365, 0.4297], ["Ga", 0.5271, 0.0043, 0.4342], ["In", 0.7622, 0.2215, 0.4604], ["Ga", 0.5365, 0.5207, 0.4447], ["In", 0.8293, 0.7902, 0.448], ["As", 0.1222, 0.3603, 0.3961], ["As", 0.3892, 0.1346, 0.4015], ["As", 0.1128, 0.879, 0.3901], ["As", 0.4032, 0.6307, 0.3982], ["As", 0.6256, 0.3594, 0.4076], ["As", 0.8916, 0.1275, 0.4036], ["As", 0.6376, 0.8629, 0.398], ["As", 0.8777, 0.6308, 0.3961], ["Ga", 0.9961, 0.2458, 0.3534], ["In", 0.2597, 0.0082, 0.3535], ["Ga", 0.998, 0.7487, 0.3508], ["In", 0.259, 0.504, 0.3552], ["Ga", 0.506, 0.2572, 0.3559], ["In", 0.7549, 0.0051, 0.3553], ["Ga", 0.5091, 0.7576, 0.3528], ["In", 0.7393, 0.4899, 0.3563], ["As", 0.1151, 0.125, 0.3099], ["As", 0.385, 0.375, 0.3099], ["As", 0.1151, 0.625, 0.3099], ["As", 0.385, 0.875, 0.3099], ["As", 0.6151, 0.125, 0.3099], ["As", 0.885, 0.375, 0.3099], ["As", 0.6151, 0.625, 0.3099], ["As", 0.885, 0.875, 0.3099], ["Ga", 0.0, 0.0, 0.2656], ["In", 0.25, 0.25, 0.2656], ["Ga", 0.0, 0.5, 0.2656], ["In", 0.25, 0.75, 0.2656], ["Ga", 0.5, 0.0, 0.2656], ["In", 0.75, 0.25, 0.2656], ["Ga", 0.5, 0.5, 0.2656], ["In", 0.75, 0.75, 0.2656], ["As", 0.1151, 0.375, 0.2214], ["As", 0.385, 0.125, 0.2214], ["As", 0.1151, 0.875, 0.2214], ["As", 0.385, 0.625, 0.2214], ["As", 0.6151, 0.375, 0.2214], ["As", 0.885, 0.125, 0.2214], ["As", 0.6151, 0.875, 0.2214], ["As", 0.885, 0.625, 0.2214], ["Ga", 0.0, 0.25, 0.1771], ["In", 0.25, 0.0, 0.1771], ["Ga", 0.0, 0.75, 0.1771], ["In", 0.25, 0.5, 0.1771], ["Ga", 0.5, 0.25, 0.1771], ["In", 0.75, 0.0, 0.1771], ["Ga", 0.5, 0.75, 0.1771], ["In", 0.75, 0.5, 0.1771], ["As", 0.1151, 0.125, 0.1328], ["As", 0.385, 0.375, 0.1328], ["As", 0.1151, 0.625, 0.1328], ["As", 0.385, 0.875, 0.1328], ["As", 0.6151, 0.125, 0.1328], ["As", 0.885, 0.375, 0.1328], ["As", 0.6151, 0.625, 0.1328], ["As", 0.885, 0.875, 0.1328], ["Ga", 0.0104, 0.9835, 0.0859], ["In", 0.2503, 0.2479, 0.087], ["Ga", 0.9862, 0.5099, 0.0884], ["In", 0.2406, 0.7557, 0.0865], ["Ga", 0.4954, 0.0042, 0.0888], ["In", 0.7558, 0.2477, 0.0878], ["Ga", 0.4936, 0.5069, 0.0933], ["In", 0.75, 0.752, 0.0869], ["As", 0.0901, 0.3676, 0.05], ["As", 0.3809, 0.1158, 0.0396], ["As", 0.1151, 0.8577, 0.0309], ["As", 0.3723, 0.6099, 0.0481], ["As", 0.617, 0.3974, 0.0517], ["As", 0.8815, 0.1011, 0.0462], ["As", 0.6172, 0.888, 0.0435], ["As", 0.8467, 0.6066, 0.039], ["Ga", 0.9854, 0.229, 0.003], ["In", 0.2933, 0.9505, 0.985], ["Ga", 0.9863, 0.6886, 0.9935], ["In", 0.2197, 0.4801, 0.005], ["Ga", 0.5366, 0.2406, 0.0156], ["In", 0.7206, 0.0452, 0.9942], ["Ga", 0.4753, 0.7613, 0.0152], ["In", 0.6567, 0.5137, 0.9851], ["Al", 0.7852, 0.2836, 0.8062], ["O", 0.24, 0.2812, 0.8494], ["N", 0.5099, 0.5475, 0.9524], ["O", 0.4581, 0.5211, 0.664], ["O", 0.8041, 0.7936, 0.6829], ["Al", 0.8678, 0.6543, 0.6723], ["Al", 0.3833, 0.8144, 0.5019], ["O", 0.02, 0.3482, 0.5478], ["N", 0.7285, 0.7733, 0.8346], ["O", 0.2692, 0.1436, 0.7319], ["Al", 0.3412, 0.5722, 0.6415], ["O", 0.5066, 0.308, 0.642], ["O", 0.419, 0.9318, 0.4686], ["N", 0.1354, 0.6607, 0.8902], ["N", 0.2657, 0.9855, 0.6062], ["Al", 0.4517, 0.7619, 0.8585], ["O", 0.6501, 0.5948, 0.4704], ["N", 0.6355, 0.3006, 0.8212], ["Al", 0.6209, 0.0425, 0.5916], ["N", 0.229, 0.4104, 0.5929], ["O", 0.4354, 0.0268, 0.9477], ["Al", 0.0957, 0.0245, 0.9089], ["O", 0.0472, 0.0271, 0.7193], ["Al", 0.0079, 0.9716, 0.6702], ["Al", 0.6057, 0.9283, 0.7585], ["N", 0.3228, 0.0563, 0.8614], ["Si", 0.6271, 0.6986, 0.7989], ["O", 0.6638, 0.1379, 0.6398], ["Al", 0.7463, 0.9249, 0.6682], ["Si", 0.7563, 0.2788, 0.9509], ["O", 0.3361, 0.6116, 0.7384], ["O", 0.9841, 0.483, 0.4878], ["O", 0.1404, 0.9211, 0.8697], ["Al", 0.5922, 0.121, 0.6923], ["Al", 0.0665, 0.7982, 0.8898], ["O", 0.9235, 0.6217, 0.7968], ["O", 0.2555, 0.5694, 0.8173], ["Si", 0.1869, 0.365, 0.6392], ["N", 0.8268, 0.3862, 0.7637], ["Si", 0.9102, 0.4164, 0.5265], ["Al", 0.6141, 0.2875, 0.6072], ["O", 0.8608, 0.178, 0.7688], ["N", 0.057, 0.8442, 0.6412], ["N", 0.141, 0.1838, 0.57], ["Al", 0.3519, 0.0962, 0.9129], ["Al", 0.0281, 0.2632, 0.9292], ["Si", 0.0859, 0.5856, 0.499], ["Al", 0.8126, 0.5374, 0.7722], ["O", 0.874, 0.1894, 0.595], ["Al", 0.2011, 0.8586, 0.7575], ["N", 0.4695, 0.0464, 0.5906], ["Al", 0.0921, 0.3029, 0.8562], ["N", 0.5513, 0.8478, 0.887], ["Al", 0.7776, 0.7781, 0.7354], ["Al", 0.7476, 0.0921, 0.7499], ["O", 0.8461, 0.8886, 0.7627], ["Si", 0.6711, 0.7693, 0.883], ["Al", 0.6258, 0.6981, 0.5064], ["O", 0.3966, 0.8493, 0.5537], ["Si", 0.5114, 0.4033, 0.681], ["Si", 0.3452, 0.1959, 0.8466], ["Al", 0.7927, 0.1911, 0.5478], ["O", 0.4168, 0.4799, 0.4789], ["N", 0.6839, 0.5649, 0.7998], ["Al", 0.7467, 0.4174, 0.6563], ["N", 0.9959, 0.5806, 0.9541], ["O", 0.5511, 0.4383, 0.8745], ["N", 0.4129, 0.1964, 0.7996], ["Al", 0.7234, 0.3239, 0.725], ["N", 0.6366, 0.6844, 0.5641], ["Al", 0.1307, 0.1661, 0.7124], ["Al", 0.2156, 0.5632, 0.5768], ["N", 0.2402, 0.5577, 0.952], ["N", 0.0298, 0.6927, 0.5234], ["N", 0.0695, 0.9433, 0.548], ["O", 0.6355, 0.6368, 0.8914], ["N", 0.0448, 0.2882, 0.7192], ["Si", 0.5263, 0.5559, 0.9006], ["O", 0.6903, 0.9173, 0.6195], ["O", 0.4592, 0.4543, 0.7931], ["Al", 0.9579, 0.3457, 0.6807], ["O", 0.1067, 0.5481, 0.7493], ["Al", 0.1141, 0.9331, 0.6024], ["Al", 0.2636, 0.6511, 0.8614], ["Al", 0.7121, 0.8235, 0.5778], ["N", 0.8913, 0.2377, 0.9564], ["Si", 0.3175, 0.7938, 0.6771], ["N", 0.8144, 0.9992, 0.8741], ["O", 0.653, 0.1854, 0.5681], ["O", 0.8472, 0.6378, 0.7295], ["O", 0.635, 0.071, 0.468], ["Al", 0.4123, 0.9908, 0.6369], ["Al", 0.4671, 0.6973, 0.5662], ["Al", 0.1533, 0.4636, 0.7929], ["N", 0.9954, 0.9063, 0.9257], ["N", 0.2334, 0.8281, 0.4857], ["O", 0.3088, 0.8094, 0.8511], ["Al", 0.3578, 0.2116, 0.6905], ["O", 0.4213, 0.2296, 0.8893], ["O", 0.1172, 0.6062, 0.4506], ["O", 0.8651, 0.0213, 0.6618], ["Al", 0.0094, 0.25, 0.5912], ["N", 0.4423, 0.0819, 0.6802], ["O", 0.8584, 0.8188, 0.5604], ["Al", 0.5773, 0.2712, 0.874], ["Al", 0.5819, 0.1549, 0.8039], ["O", 0.0699, 0.063, 0.6329], ["O", 0.1123, 0.2318, 0.9717], ["N", 0.6699, 0.2203, 0.9882], ["O", 0.8846, 0.4945, 0.6618], ["N", 0.063, 0.8043, 0.7611], ["Al", 0.3756, 0.641, 0.9458], ["N", 0.241, 0.6888, 0.6593], ["Si", 0.3026, 0.4495, 0.4996], ["N", 0.9603, 0.8871, 0.4775], ["Al", 0.8598, 0.6687, 0.8424], ["Al", 0.0093, 0.6634, 0.751], ["Al", 0.34, 0.0719, 0.7729], ["Al", 0.9689, 0.4977, 0.6135], ["Al", 0.9422, 0.6808, 0.5701], ["N", 0.052, 0.4124, 0.9062], ["N", 0.2385, 0.9677, 0.7932], ["Al", 0.2387, 0.5088, 0.7232], ["O", 0.857, 0.565, 0.8782], ["N", 0.2567, 0.3181, 0.5022], ["O", 0.2226, 0.0433, 0.9369], ["N", 0.4875, 0.6917, 0.8123], ["Al", 0.2008, 0.1274, 0.6182], ["O", 0.6524, 0.9947, 0.9396], ["N", 0.8176, 0.2831, 0.6764], ["N", 0.1474, 0.075, 0.4724], ["N", 0.2808, 0.8795, 0.7137], ["Al", 0.3949, 0.3382, 0.7668], ["Al", 0.4214, 0.9459, 0.7082], ["N", 0.4017, 0.6334, 0.8899], ["N", 0.3559, 0.6189, 0.5889], ["Al", 0.9887, 0.939, 0.7671], ["N", 0.8183, 0.3127, 0.5126], ["N", 0.4272, 0.3306, 0.7138], ["Al", 0.9152, 0.9396, 0.531], ["N", 0.0708, 0.6208, 0.605], ["N", 0.2077, 0.5382, 0.5205], ["N", 0.6464, 0.4321, 0.6965], ["Si", 0.2552, 0.9416, 0.8421], ["Al", 0.695, 0.9786, 0.5047], ["Al", 0.967, 0.3036, 0.7661], ["Si", 0.3644, 0.9816, 0.5673], ["N", 0.6706, 0.9889, 0.7099], ["N", 0.4385, 0.8519, 0.6608], ["O", 0.771, 0.8038, 0.9159], ["O", 0.2578, 0.4007, 0.7614], ["O", 0.5839, 0.1186, 0.8596], ["Al", 0.0879, 0.8268, 0.5079], ["O", 0.0156, 0.6635, 0.6848], ["O", 0.8295, 0.657, 0.6172], ["O", 0.2981, 0.0346, 0.5271], ["Al", 0.6856, 0.0721, 0.8937], ["N", 0.8222, 0.0589, 0.5202], ["Si", 0.8747, 0.8853, 0.8989], ["O", 0.2282, 0.4677, 0.6704], ["Al", 0.5202, 0.9097, 0.9353], ["O", 0.6888, 0.23, 0.9104], ["O", 0.6393, 0.9388, 0.5507], ["N", 0.6786, 0.024, 0.7943], ["N", 0.638, 0.1999, 0.7383], ["O", 0.7696, 0.4223, 0.9454], ["N", 0.8823, 0.522, 0.5617], ["Al", 0.9243, 0.1075, 0.8531], ["N", 0.2278, 0.2311, 0.6577], ["O", 0.9462, 0.0043, 0.8132], ["Si", 0.0991, 0.7072, 0.6482], ["Al", 0.7353, 0.5596, 0.5858], ["Al", 0.5919, 0.4508, 0.8182], ["O", 0.7004, 0.8257, 0.4899], ["N", 0.0468, 0.1607, 0.8855], ["N", 0.0495, 0.3599, 0.8086], ["Al", 0.3902, 0.5905, 0.7866], ["Al", 0.7928, 0.9332, 0.8173], ["N", 0.4142, 0.7996, 0.9654], ["O", 0.8575, 0.2352, 0.8471], ["N", 0.6389, 0.7779, 0.7566], ["Al", 0.275, 0.9804, 0.4763], ["N", 0.6955, 0.4199, 0.6049], ["N", 0.0362, 0.3571, 0.6317], ["Al", 0.1793, 0.3264, 0.5504], ["Si", 0.1141, 0.5505, 0.9239], ["O", 0.4741, 0.7025, 0.509], ["Al", 0.903, 0.4904, 0.9184], ["Al", 0.8153, 0.1579, 0.6454], ["O", 0.9338, 0.7928, 0.8638], ["Al", 0.1457, 0.0739, 0.5311], ["O", 0.4611, 0.9809, 0.7576]]}, "definitions": "The barrier for holes is the channel's valence edge less the insulator's, and that for electrons is the insulator's conduction edge less the channel's. By our own rule, the glass's valence edge passes over one filled level for every 20 anions, which in oxides usually puts it 0.2 to 0.7 eV under the highest, and with nitrogen can put it further. Its conduction edge passes over up to as many empty levels that are spread over fewer than ten atoms.", "run_times": ["r²SCAN and HSE06 on the channel's crystal in our DFT code (8 atoms): 279 s on 16 vCPUs (AMD EPYC).", "melt, quench and vibrations of the glass with PET-MAD, 6 runs (137 atoms): 1,323 to 1,389 s each on 4 vCPUs (Intel Xeon).", "r²SCAN relaxation of the glass in our DFT code, 6 runs (137 atoms): 91 to 356 s each on 16 vCPUs (AMD EPYC, Intel Xeon).", "levels of the glass in our DFT code, once with HSE06 and twice with dielectric-dependent PBE0, 6 runs (137 atoms): 165 to 398 s each on 16 vCPUs (AMD EPYC, Intel Xeon).", "melt and quench of the insulator on the channel with PET-MAD, 10 runs (280 atoms): 693 to 2,501 s each on 16 vCPUs (AMD EPYC, Intel Xeon).", "r²SCAN relaxation of the stack in our DFT code, 10 runs (280 atoms): 294 to 865 s each on 16 vCPUs (AMD EPYC, Intel Xeon)."]}